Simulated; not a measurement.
{"formula": "OsAs2", "space_group": "Pnnm", "property": "relaxed structure and ground state", "method": {"name": "OFR2", "program": "VASP 6.6.1", "in_general": "The crystal is relaxed with density functional theory in VASP, a plane-wave PAW code, using OFR2, a meta-GGA functional that takes the density's Laplacian in place of the orbitals' kinetic energy, with spin. DFT starts from a learned potential's guess (PET-MAD or PET-OMat) where that lies near the starting structure, and from the starting structure too where the guess goes far. A few collinear magnetic orders are tried wherever a moment survives, and the relaxation keeps the starting symmetry unless such an order lowers it. All this is at 0 K, for perfectly ordered crystals, without zero-point energy, spin–orbit coupling, a Hubbard U or long-range dispersion forces. VASP gives the energies, forces and stresses, and our own optimiser moves the atoms and the cell, with the stress corrected for the finite cutoff. In our tests 14 of 17 magnets with up to four atoms gave a result, for 4 to 38 core-hours each, and most larger ones hadn't after three hours on 16 CPUs. Its stress missed its energy's slope by enough to move the volumes of elemental H, Mn and Fe by 4 to 5%, and its forces on Zr were noisy by up to 0.08 eV/Å. Two elements that it doesn't take here converged in it to energies that seem too low by over 0.1 eV per atom, and a compound could do the same.", "caveats": ["In our tests this functional took one or more elements, which it isn't run on, to energies that seem too low by over 0.1 eV per atom. A compound could do the same."]}, "structure": {"cell": {"a": 5.413, "b": 6.191, "c": 3.025}, "sites": [["Os", "2a", 0, 0, 0], ["As", "4g", 0.1709, 0.3657, 0]], "relaxed_in": "OFR2", "starting_structure": "a measured one from the Crystallography Open Database", "before_relaxation": {"space_group": "Pnnm", "cell": {"a": 5.412, "b": 6.19, "c": 3.013}, "sites": [["Os", "2a", 0, 0, 0], ["As", "4g", 0.1701, 0.3671, 0]]}}, "values": {"volume_Å3_per_atom": 16.9, "density_g_per_cm3": 11.14, "formation_energy_eV_per_atom": -0.272, "band_gap_eV": 0.69, "least_direct_gap_eV": 0.94, "magnetic_order": "none"}, "measured": ["Measured at an unlisted temperature: a = 5.412 Å, b = 6.190 Å and c = 3.013 Å (Acta Chemica Scandinavica A 31, 253, 1977; COD 9009917). The relaxed volume is 0.4% larger. In the measured cell, the relaxed fractional coordinates put every atom within 0.01 Å of its measured place."], "notes_on_the_results": {"notes": ["Relaxed OsAs₂: space group Pnnm, 6 atoms in the primitive cell, 16.90 Å³ per atom, 11.14 g/cm³", "Neighbours: Os has 6 As (2 at 2.45 and 4 at 2.48 Å) and 2 Os at 3.03 Å [OsAs₆ octahedron, angles 75 to 105°]. As has 3 Os (1 at 2.45 and 2 at 2.48 Å) and 1 As at 2.49 Å.", "Formation energy: −0.272 eV per atom, from hcp Os (space group P6_3/mmc) and grey As (space group R-3m).", "Magnetism: no moments survive from a start with parallel spins.", "Band gap (OFR2): 0.69 eV, indirect, from a point near k = (0, 0.38, 0.18) to a point near k = (0.49, 0.5, 0.28). The least direct gap is 0.94 eV, at a point near k = (0.02, 0.26, 0.22). Here k is in the reciprocal axes of the conventional cell."]}, "run_times": {"this_calculation": ["The learned potential PET-MAD, first guess at the structure, which DFT may not use (6 atoms): 12 s on 4 vCPUs (AMD EPYC).", "VASP, OFR2 single point, 2 runs (6 atoms): 1.8 min (54 k-points, spin-polarised, light settings) and 2.0 min (200 k-points) on 4 vCPUs (AMD EPYC).", "The learned potential PET-OMat, finite-difference Hessian to precondition DFT's relaxation (6 atoms): 9 s on 4 vCPUs (AMD EPYC).", "VASP, OFR2 relaxation (6 atoms, 54 k-points, 4 steps): 3.9 min on 4 vCPUs (AMD EPYC).", "VASP, OFR2 single point with band energies (6 atoms, 200 k-points, bands at 331 k-points): 4.8 min on 16 vCPUs (AMD EPYC).", "Together these used 1.8 vCPU-hours."]}}